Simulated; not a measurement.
{"material": "amorphous C₆₀H₂₃Si₉O₈ at 2.259 g/cm³", "nominal_atomic_percent": {"C": 60.0, "H": 23.0, "O": 8.0, "Si": 9.0}, "how_its_cells_were_made": "Learned potentials (NEPs) cooled 6 melts of about 122 atoms (starting temperature 4000 K) at 8.8 to 35 K/ps, at the stated density. Of several coolings of each, the amorphous one of lowest energy was annealed by the learned potential PET-MAD. The amorphous ones were 5 from NEP89. VASP, in r²SCAN+rVV10 without spin, then relaxed each glass's atoms at 0 K. Springs hindered gas molecules from forming while it was hot, and O from bonding to C or H. The density is an input. So fast a quench leaves far more dangling bonds than a real film has, and the composition may really crystallise or unmix.", "remarks": ["Some of these results are doubtful; see the notes after them."], "cell": "Number 3 of 5. One cell's values scatter about the glass's.", "atoms_in_the_cell": {"C": 74, "H": 28, "O": 10, "Si": 11}, "structure": {"method": "A learned potential's quench, last relaxed in r²SCAN+rVV10 by our DFT code.", "cubic_cell_side_angstrom": 10.062, "positions_angstrom": {"C": [[9.98, 2.05, 7.89], [3.12, 2.5, 3.94], [4.78, 3.69, 0.76], [3.97, 3.55, 1.9], [2.57, 3.92, 4.06], [4.43, 1.25, 0.69], [7.13, 5.99, 7.78], [8.21, 6.72, 8.3], [4.81, 0.02, 4.06], [0.32, 0.59, 7.77], [3.55, 7.82, 6.62], [4.84, 2.45, 0.06], [6.24, 2.64, 7.95], [1.18, 6.52, 6.0], [6.76, 9.72, 1.95], [5.16, 4.39, 6.58], [2.65, 9.86, 7.05], [7.0, 7.07, 1.05], [4.53, 8.58, 7.2], [6.88, 9.91, 7.64], [1.77, 0.74, 7.52], [7.49, 2.35, 1.52], [8.62, 4.06, 7.83], [3.61, 4.59, 4.82], [7.87, 8.03, 8.86], [2.35, 8.55, 6.55], [6.24, 3.86, 7.31], [2.31, 5.88, 6.75], [3.58, 2.05, 8.2], [3.66, 6.41, 6.32], [3.7, 2.37, 2.57], [4.89, 5.74, 6.86], [6.45, 8.71, 2.81], [9.99, 8.7, 6.15], [7.35, 8.12, 0.21], [6.75, 7.43, 2.38], [3.84, 10.02, 2.9], [6.65, 0.01, 6.27], [7.36, 4.64, 7.59], [9.48, 6.24, 8.27], [4.99, 2.17, 8.61], [8.71, 2.66, 7.89], [5.83, 6.5, 7.55], [2.25, 2.04, 7.88], [4.03, 1.17, 2.02], [8.31, 1.64, 0.73], [6.7, 6.3, 3.33], [1.15, 7.99, 6.25], [1.05, 2.88, 7.89], [7.69, 0.54, 9.96], [2.19, 4.97, 7.72], [6.86, 5.53, 0.96], [9.67, 9.89, 6.7], [0.96, 4.27, 7.93], [6.76, 8.6, 8.08], [3.71, 6.05, 4.83], [4.28, 0.14, 9.81], [8.29, 3.67, 4.53], [5.34, 5.14, 0.58], [5.06, 1.17, 4.85], [6.45, 1.22, 5.45], [7.47, 2.07, 8.16], [4.03, 9.9, 7.39], [5.72, 8.88, 4.13], [9.21, 4.88, 4.46], [9.74, 4.88, 7.99], [4.33, 0.79, 8.45], [7.29, 5.2, 2.4], [5.68, 7.9, 7.69], [4.26, 2.37, 4.95], [7.4, 0.74, 8.64], [4.41, 3.69, 5.54], [7.27, 9.45, 0.69], [6.76, 8.92, 5.3]], "H": [[9.26, 8.25, 5.48], [1.25, 6.34, 4.92], [6.45, 2.16, 1.3], [7.16, 1.18, 4.6], [4.0, 9.1, 2.34], [3.09, 4.58, 8.18], [6.61, 2.16, 5.93], [7.54, 5.06, 0.24], [5.22, 5.48, 9.61], [6.59, 0.66, 2.29], [1.61, 3.96, 4.57], [2.82, 6.46, 4.33], [6.88, 7.95, 5.77], [0.23, 6.91, 8.49], [8.81, 2.79, 4.93], [2.36, 1.72, 4.17], [0.15, 4.61, 4.77], [8.73, 8.69, 8.78], [7.71, 9.13, 4.79], [0.24, 6.09, 6.29], [3.32, 9.72, 9.95], [8.88, 5.64, 5.18], [7.32, 6.48, 4.21], [5.03, 9.41, 9.89], [7.5, 3.87, 5.26], [8.77, 0.31, 6.35], [2.8, 9.98, 3.25], [5.96, 2.99, 3.44]], "O": [[0.23, 3.6, 0.48], [0.12, 9.74, 3.33], [1.68, 8.06, 1.98], [1.64, 8.6, 9.39], [3.62, 7.32, 0.44], [9.39, 7.31, 2.87], [0.3, 2.16, 2.63], [9.76, 9.08, 0.79], [1.1, 1.07, 0.34], [1.16, 6.16, 0.23]], "Si": [[4.2, 6.3, 1.61], [0.15, 8.55, 2.25], [9.13, 5.67, 2.75], [2.69, 4.75, 2.38], [0.26, 1.19, 3.97], [4.97, 6.95, 3.72], [0.72, 4.94, 1.26], [2.02, 7.52, 0.47], [7.27, 3.45, 2.99], [0.02, 2.09, 1.02], [0.55, 9.81, 9.61]]}}, "density": {"method": "It's an input.", "g_per_cm3": 2.26}, "pressure": {"method": "The static pressure at that density, in r²SCAN+rVV10 by our DFT code.", "known_error": "It was within 1.5 GPa of VASP's in 19 films. It depends on the quench, and isn't a prediction of a deposited film's stress.", "gpa": 7.2}, "thermal_conductivity": {"method": "Calculated by the harmonic theory of Allen and Feldman, in r²SCAN+rVV10 without spin, by our plane-wave PAW DFT code. That relaxed the cell's atoms again at its volume, to 0.003 eV/Å, and found its force constants by perturbation theory, at 500 eV and the k-point (¼, ¼, ¼). They were interpolated to 4×4×4 wavevectors. The long-ranged forces of the Born charges are left out in this cell, where the filled and empty levels at that k-point, which may be a defect's, lie within 0.5 eV, and the levels there are smeared by 0.05 eV. A mode's diffusivity sums its couplings to the others by the heat flux, and we gave that sum's delta function a Gaussian's standard deviation of 2.3 meV, which is four spacings of the lower half of the modes. The modes have Bose–Einstein statistics, and the structure is frozen at every temperature. Anharmonicity, the long free paths of sound waves, any electrons' heat and a film's interfaces are left out.", "known_error": "It failed its check, and can read far too low. For 17 films of silicon nitride, silicon and carbon at room temperature, it gave a median 0.7 of the measured value, and 0.4 to 1.0 for eight in ten. It told them apart no better than one constant does. Hydrogenated silicon came out at a third of the measured value, and a bulk diamond-like carbon at under a tenth. Three carbon films read 0.8 to 1.5 at room temperature, and 0.4 to 0.9 at 100 K.", "at_300_k_w_per_m_k": 1.13, "along_x_y_and_z_at_300_k_w_per_m_k": [1.05, 1.62, 0.73], "by_temperature_w_per_m_k": {"100 K": 0.374, "150 K": 0.608, "200 K": 0.814, "250 K": 0.988, "300 K": 1.13, "400 K": 1.35, "500 K": 1.49, "600 K": 1.59}}, "notes_on_the_results": {"remarks": ["1 of the 6 melts ended with crystallites or stacked layers, and is left out."]}, "run_times": ["r²SCAN+rVV10 relaxation, perturbation theory and Allen–Feldman sums in our DFT code (123 atoms): 597 s on 16 vCPUs (AMD EPYC)."]}